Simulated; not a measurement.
{"guest": "Sb", "face": "Al₃Ti(110)", "about": "Sb in place of Ti, from the face inwards. That bears on whether it gathers at the face of a growing film of Al3Ti, or is buried in it. The face was cut from the crystal with a = 3.83, c = 8.61 Å, with Al outermost.", "method": "Plane-wave PAW DFT in VASP 6.6.1, with its usual datasets at 450 eV. rev-vdW-DF2 made the structures, from the proposals of the learned potential PET-MAD. RPBE, BEEF-vdW and r²SCAN+rVV10 are single points on those, with all lengths scaled to each one's own lattice. The face is an ideal one, in a small cell with no other defect, and energies are electronic unless they say otherwise. The slab is Al42Ti12, 10.8 Å thick with its lowest 18 atoms held, in a cell of 0.70 nm² by 24.3 Å. Its k-mesh is 3×3 for structures and 4×4 shifted for energies, which are extrapolated from a Gaussian smearing of 0.2 eV, and have a dipole correction. The slab's runs have no spin, and each state was tested for a magnet from one start in rev-vdW-DF2. Against rev-vdW-DF2's, lengths are +1.0% in RPBE, +0.1% in BEEF-vdW, -0.4% in r²SCAN+rVV10. The guest is counted from SbH3 less 3/2 H2, in the gas, and the atom that it replaces from solid Ti, which needn't be in equilibrium with this compound.", "search": "One Ti atom was replaced in each of 2 of its planes. At each site, PET-MAD relaxed 32 starts up to 1.5 Å off the site, and DFT the lowest one or two that stayed within 2.4 Å of it and left the other atoms on theirs. Any structure in which whole planes of the film had slid was set aside, even if lower, since these values are for the unfaulted film. The guest may be lower between the atoms, on top of the face, or where a neighbour has filled the site, none of which is sought here, and nor is any barrier.", "known_errors": ["Our check against measurements, mostly quoted ones, had only lone atoms in pure metals, with no halogen and only two on a lattice site. It added the interstitials' zero-point energies. For the deepest H's energy against the enthalpy of solution in the bulk, in 14 cases (H), rev-vdW-DF2 was off by a mean 0.11 eV (24% of their mean size), and by 21% in the changes between them, which met our mark. The first figure is 42% in RPBE, 52% in BEEF-vdW and 23% in r²SCAN+rVV10. For the face's state against the deepest, beside the enthalpy of segregation, in 15 cases (C, S, Si and H), rev-vdW-DF2 was off by a mean 0.29 eV (23% of their mean size), and by 56% in the changes between them, which missed our mark. The first figure is 25% in RPBE, 25% in BEEF-vdW and 30% in r²SCAN+rVV10. Those on a lattice site were off by 0.70 eV (50%) and 0.75 eV (79%), against measurements that we had marked beforehand as weak.", "In random samples, the differences between a case's states and tops moved by a mean 0.01 eV (1% of their mean size) and at most 0.10 eV, in 174 cases, with two more k-points each way in rev-vdW-DF2. Lone atoms' formation energies then moved by a mean 0.01 eV (1% of their mean size) and at most 0.14 eV, in 171 cases. The Bader charges' grid wasn't tested.", "Our DFT code, a second code with its own datasets, differed on the energies between states and tops by a mean 0.02 eV (1% of their mean size) and at most 0.14 eV, in 122 cases, and in r²SCAN+rVV10 by a mean 0.02 eV (1% of their mean size) and at most 0.15 eV, in 122 cases. It didn't repeat the formation energies.", "On lattice sites, a larger slab moved those differences in rev-vdW-DF2 by a mean 0.11 eV (13% of their mean size) and at most 0.53 eV, in 18 cases, and the formation energies by a mean 0.09 eV (5% of their mean size) and at most 0.59 eV, in 20 cases.", "Between the atoms, a larger slab moved those differences in rev-vdW-DF2 by a mean 0.08 eV (4% of their mean size) and at most 0.37 eV, in 9 cases, and the formation energies by a mean 0.05 eV (4% of their mean size) and at most 0.20 eV, in 9 cases.", "With three times the starts, on the same potential, 1 of 119 states and 1 of 15 tops were new or over 0.05 eV lower."], "sites": [{"site_under_the_outermost_atoms_Å": 1.3, "the_guest_lies": "beside or over the vacancy, rather than in it", "formation_energy_eV": {"rev-vdW-DF2": 0.15, "RPBE": 0.64, "BEEF-vdW": 0.43, "r²SCAN+rVV10": 0.56, "range": "0.49 eV, 110% of their mean size", "signs": "agree"}, "energy_over_that_at_4.0_Å_eV": {"rev-vdW-DF2": -0.68, "RPBE": -0.7, "BEEF-vdW": -0.76, "r²SCAN+rVV10": -0.77, "range": "0.09 eV, 12% of their mean size", "signs": "agree"}, "in_rev-vdW-DF2": {"move_off_the_site_Å": 1.87, "height_over_the_clean_face's_outermost_atoms_Å": 0.62, "nearest_neighbours_Å": {"Al": [2.87, 2.88, 2.88, 2.88, 3.09, 3.11]}, "bader_charge_e": -0.87, "largest_move_of_a_film_atom_Å": 0.36, "it_and_its_neighbours_Å": "Sb 0.00 0.00 0.62; Al -0.07 -2.83 0.15; Al 2.39 -1.52 0.15; Al -2.38 1.54 0.15; Al 0.08 2.84 0.15; Al -2.23 -1.17 -1.18; Al 2.24 1.19 -1.18"}}, {"site_under_the_outermost_atoms_Å": 4.0, "the_guest_lies": "beside or over the vacancy, rather than in it", "formation_energy_eV": {"rev-vdW-DF2": 0.82, "RPBE": 1.34, "BEEF-vdW": 1.19, "r²SCAN+rVV10": 1.34, "range": "0.52 eV, 44% of their mean size", "signs": "agree"}, "in_rev-vdW-DF2": {"move_off_the_site_Å": 1.16, "height_over_the_clean_face's_outermost_atoms_Å": -2.86, "nearest_neighbours_Å": {"Al": [2.78, 2.78, 2.78, 2.78, 2.78, 2.94, 2.94], "Ti": [3.11, 3.11]}, "bader_charge_e": -1.32, "largest_move_of_a_film_atom_Å": 1.02, "it_and_its_neighbours_Å": "Sb 0.00 0.00 -2.86; Al 0.00 0.00 -0.08; Al 0.18 2.76 -2.53; Al -2.38 1.40 -2.53; Al 2.38 -1.40 -2.53; Al -0.18 -2.76 -2.53; Al 2.41 1.27 -3.98; Al -2.41 -1.28 -3.98; Ti 2.30 1.22 -1.16; Ti -2.30 -1.22 -1.16"}}], "run_times": ["rev-vdW-DF2 single points on a crystal at several volumes in VASP, 2 runs (2 to 4 atoms): 539 to 546 s each on 16 vCPUs (AMD EPYC).", "RPBE single points on a crystal at several volumes in VASP, 2 runs (2 to 4 atoms): 60 to 63 s each on 16 vCPUs (AMD EPYC).", "BEEF-vdW single points on a crystal at several volumes in VASP, 2 runs (2 to 4 atoms): 542 to 553 s each on 16 vCPUs (AMD EPYC).", "r²SCAN+rVV10 single points on a crystal at several volumes in VASP, 2 runs (2 to 4 atoms): 160 to 242 s each on 16 vCPUs (AMD EPYC).", "a search with the learned potential PET-MAD, 3 runs (54 atoms): 29 to 69 s each on 16 vCPUs (AMD EPYC).", "rev-vdW-DF2 relaxation of a slab in VASP, with the learned potential PET-MAD choosing the steps, 4 runs (54 atoms): 389 to 758 s each on 16 vCPUs (AMD EPYC, Intel Xeon).", "rev-vdW-DF2 single point on a slab in VASP, with Bader's charges by critic2, 3 runs (54 atoms): 339 to 1,061 s each on 16 vCPUs (AMD EPYC).", "RPBE, BEEF-vdW and r²SCAN+rVV10 single points on a slab in VASP, 3 runs (54 atoms): 2,364 to 7,611 s each on 16 vCPUs (AMD EPYC, Intel Xeon).", "rev-vdW-DF2 test for spin in VASP, 3 runs (54 atoms): 706 to 2,311 s each on 16 vCPUs (AMD EPYC, Intel Xeon).", "rev-vdW-DF2 relaxation of a molecule, and its single points in four functionals, in VASP, 2 runs (2 to 4 atoms): 132 to 213 s each on 16 vCPUs (AMD EPYC)."]}